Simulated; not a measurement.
{"material": "amorphous Ti₀.₈Hf₀.₂O₂ on monolayer MoS₂", "family": "amorphous insulators on monolayer channels", "design": {"channel": "MoS2", "host": "Ti", "guest": "Hf", "share": 0.2, "nitrogen": 0}, "what": "one periodic stack of amorphous Ti₀.₈Hf₀.₂O₂ and monolayer MoS₂, with two interfaces", "formula": "Hf8Mo12Ti32H8O84S24", "method": "A stack is periodic, with one perfect trigonal prismatic sheet of 12 formula units between the two faces of a film of the insulator. The film was melted and quenched alone by the learned potential PET-MAD, with every mass set to 25 u, and four hydrogens on each face, which extra anions balance (two H₂O in an oxide). Restraints kept it within 21 Å, the anions apart, and each hydrogen on an anion near its face. That potential, with D3's dispersion, laid the sheet on the film and set the stack's height. Then r²SCAN+rVV10 relaxed its atoms for up to about eight steps at Γ, and r²SCAN at one other k-point lined up the sheet and the film's middle by the potentials at their atoms. The insulator's edges are medians over 6 cells of the glass alone, which PET-MAD quenched and r²SCAN relaxed. They are from PBE0 with 1/ε∞ of exact exchange, in one snapshot of PET-MAD's zero-point and 300 K vibrations. The sheet is cut from the 2H crystal, as r²SCAN+rVV10 relaxes that. Its edges are the free sheet's in HSE06, each moved as spin–orbit coupling moves r²SCAN's. The code is our DFT code, but for the crystal, the spin–orbit shifts and the glass's ε∞, which are VASP's.", "check_against_measurements": {"summary": "This method failed its check, against 20 barriers for holes by photoemission on MoS₂ and WS₂ of one or more layers. A change of insulator was 1.31 eV off (root mean square), where 0.5 was allowed and predicting no change gives 1.28. The values were 1.0 eV off, and the worst, one each of TiO₂ and ZnO, 2.5 eV. Three changes of channel on silica were 0.95 eV off, against 0.57. Six conduction edges by internal photoemission were from 0.4 eV too low to 1.4 eV too high. These figures are from before hydrogen was tethered to the anions in the melt. The channel's gap, which the barrier for electrons subtracts, is unchecked, as are the density, the permittivity and the bonds.", "properties": {}}, "caveats": ["The barriers rest on the dipoles of the film's faces, which the potential and the assumed amount of hydrogen set, and the standard errors leave that out. The potential feels no long-range field, and nothing keeps a film unpolarised. So a stack's barriers are for the film's middle, between faces whose own can differ by 2 eV. An insulator that is grown on a sheet may meet it quite differently, and its screening of the sheet's gap isn't included.", "A stack has a gap if r²SCAN gives it over 0.3 eV at its one k-point. The others are averaged in, and the mean is unsound if they are the majority.", "By our own rule, a cell is partly crystallised if its cations' strongest Bragg peak is over half a perfect crystal's. Glassy ones have 0.15 to 0.4 of it, and some lie between.", "The hybrid's gaps of these glasses can miss those of real films by about 2 eV either way. Silica's is 9.9 eV against a measured 8.9 (Afanas'ev and Stesmans, 2000).", "The quick quench leaves defects in some films, such as molecules of water, or silicon with under four anions."], "against_photoemission": "This very pair wasn't compared. In the check's TiO₂ on monolayer MoS₂, the barrier for holes is within 0.1 eV of one group's measured value. In the check's TiO₂ on multilayer MoS₂, the barrier for holes is 2.49 eV above one group's measured value. Those two groups' measurements conflict by about 2.5 eV, once the calculated change with thickness is allowed for. This design may miss by another amount.", "this_stack": {"electron_barrier_ev": 1.014, "hole_barrier_ev": 1.704, "r2scan_gap_at_one_k_point_ev": 2.141}, "mean_of_all_stacks": {"electron_barrier_ev": 0.654, "hole_barrier_ev": 2.063, "percent_with_a_gap": 100.0}, "partly_crystallised": false, "strongest_bragg_peak_of_the_cations": 0.272, "closest_pair_across_without_hydrogen": {"atoms": "S–O", "angstrom": 3.09}, "hydrogens_on_no_anion": 0, "oxygens_with_two_or_more_hydrogens": 1, "quench_ps": 14.1, "structure_from_learned_potential": {"lattice_angstrom": [[11.0, 0.0, 0.0], [-5.5, 9.526, 0.0], [0.0, 0.0, 26.104]], "sites_fractional": [["Mo", 0.1662, 0.669, 0.0536], ["S", 0.8329, 0.3365, 0.9933], ["S", 0.8318, 0.3354, 0.1123], ["Mo", 0.3318, 0.0024, 0.0532], ["S", 0.9994, 0.6681, 0.9945], ["S", 0.9983, 0.6691, 0.1127], ["Mo", 0.1655, 0.1693, 0.0531], ["S", 0.8317, 0.8354, 0.9935], ["S", 0.833, 0.8364, 0.1127], ["Mo", 0.3311, 0.5014, 0.0536], ["S", 0.9992, 0.1696, 0.9934], ["S", 0.9986, 0.1693, 0.1125], ["Mo", 0.4974, 0.8356, 0.0531], ["S", 0.1662, 0.5031, 0.9939], ["S", 0.165, 0.502, 0.1131], ["Mo", 0.4983, 0.3354, 0.053], ["S", 0.1656, 0.0028, 0.9935], ["S", 0.1653, 0.0029, 0.1127], ["Mo", 0.6662, 0.6687, 0.0536], ["S", 0.3318, 0.3359, 0.9937], ["S", 0.3319, 0.3353, 0.1128], ["Mo", 0.8323, 0.0026, 0.0528], ["S", 0.4988, 0.6677, 0.9948], ["S", 0.4988, 0.6696, 0.1129], ["Mo", 0.6653, 0.1705, 0.0523], ["S", 0.331, 0.8358, 0.9939], ["S", 0.3321, 0.8367, 0.113], ["Mo", 0.8315, 0.5013, 0.0532], ["S", 0.4976, 0.1689, 0.9932], ["S", 0.499, 0.1697, 0.1123], ["Mo", 0.9989, 0.8359, 0.053], ["S", 0.6654, 0.5023, 0.9938], ["S", 0.6652, 0.5016, 0.1129], ["Mo", 0.9989, 0.3362, 0.053], ["S", 0.6647, 0.0021, 0.9933], ["S", 0.6649, 0.0049, 0.1112], ["Ti", 0.0548, 0.2847, 0.7641], ["O", 0.2545, 0.6155, 0.7108], ["O", 0.8361, 0.6132, 0.7898], ["O", 0.1893, 0.9828, 0.7265], ["O", 0.4527, 0.1699, 0.7357], ["Ti", 0.3699, 0.0322, 0.3448], ["O", 0.8032, 0.8248, 0.7245], ["O", 0.4523, 0.1606, 0.5397], ["O", 0.6096, 0.7065, 0.3718], ["O", 0.9701, 0.7801, 0.8856], ["Ti", 0.0561, 0.6543, 0.5071], ["Ti", 0.3275, 0.1888, 0.426], ["O", 0.5251, 0.565, 0.6159], ["Ti", 0.6026, 0.1489, 0.4996], ["O", 0.3086, 0.1292, 0.8164], ["Ti", 0.3033, 0.6797, 0.5871], ["O", 0.6208, 0.5017, 0.5288], ["O", 0.8921, 0.5313, 0.6589], ["Ti", 0.5437, 0.4898, 0.4639], ["Ti", 0.9991, 0.2154, 0.6314], ["O", 0.5016, 0.4288, 0.7968], ["O", 0.2842, 0.0313, 0.6186], ["Ti", 0.3207, 0.9856, 0.778], ["O", 0.7838, 0.6975, 0.6003], ["O", 0.2053, 0.3626, 0.3399], ["Hf", 0.0137, 0.1759, 0.354], ["O", 0.5817, 0.8952, 0.4135], ["O", 0.6873, 0.5392, 0.7115], ["O", 0.866, 0.7917, 0.3962], ["O", 0.623, 0.916, 0.7623], ["O", 0.6541, 0.5213, 0.4122], ["Ti", 0.6381, 0.6019, 0.7763], ["O", 0.1386, 0.6824, 0.6287], ["O", 0.7277, 0.8759, 0.5548], ["O", 0.3827, 0.8704, 0.3458], ["O", 0.9488, 0.0755, 0.2876], ["O", 0.1756, 0.2352, 0.6204], ["O", 0.8526, 0.2304, 0.3594], ["Ti", 0.8985, 0.0514, 0.5369], ["Ti", 0.563, 0.3323, 0.5686], ["O", 0.7495, 0.3185, 0.7296], ["O", 0.2498, 0.5125, 0.6206], ["Ti", 0.1915, 0.6234, 0.7766], ["O", 0.8201, 0.0905, 0.6032], ["O", 0.703, 0.4829, 0.325], ["Ti", 0.6242, 0.6849, 0.5518], ["Hf", 0.2337, 0.123, 0.5652], ["Ti", 0.7878, 0.9293, 0.7876], ["O", 0.6176, 0.8287, 0.6585], ["O", 0.8145, 0.1866, 0.4961], ["Hf", 0.636, 0.3334, 0.3799], ["Ti", 0.7327, 0.8466, 0.4241], ["Ti", 0.7386, 0.6527, 0.349], ["O", 0.0264, 0.5707, 0.7355], ["O", 0.2255, 0.6803, 0.5266], ["O", 0.1606, 0.7872, 0.8019], ["O", 0.8331, 0.4291, 0.4112], ["O", 0.7105, 0.2983, 0.5443], ["Hf", 0.0514, 0.9263, 0.4405], ["O", 0.6052, 0.6829, 0.4782], ["Ti", 0.9095, 0.3462, 0.5454], ["Ti", 0.9861, 0.773, 0.8178], ["O", 0.1123, 0.4492, 0.8025], ["Ti", 0.8336, 0.5048, 0.7261], ["O", 0.3975, 0.6291, 0.297], ["Ti", 0.0651, 0.5129, 0.6681], ["Ti", 0.7773, 0.9209, 0.2775], ["O", 0.7202, 0.9759, 0.8539], ["O", 0.0188, 0.25, 0.5516], ["O", 0.5562, 0.9921, 0.5303], ["O", 0.0185, 0.0179, 0.5675], ["Ti", 0.4631, 0.7684, 0.3629], ["O", 0.5312, 0.6398, 0.7287], ["O", 0.6341, 0.9282, 0.3134], ["O", 0.9175, 0.5379, 0.5584], ["Hf", 0.6791, 0.6853, 0.6671], ["O", 0.3653, 0.8992, 0.7248], ["O", 0.7223, 0.9033, 0.2114], ["Ti", 0.6799, 0.0653, 0.3669], ["Hf", 0.6071, 0.9463, 0.6001], ["O", 0.3947, 0.8348, 0.6331], ["O", 0.9667, 0.3733, 0.6168], ["O", 0.0456, 0.3351, 0.6965], ["O", 0.2822, 0.003, 0.4095], ["O", 0.9779, 0.9202, 0.7905], ["Hf", 0.4656, 0.7823, 0.7131], ["Ti", 0.3441, 0.4084, 0.631], ["O", 0.5749, 0.1441, 0.3361], ["O", 0.4536, 0.7941, 0.8944], ["O", 0.8275, 0.0088, 0.386], ["O", 0.5133, 0.2823, 0.453], ["O", 0.2008, 0.0884, 0.487], ["O", 0.3827, 0.7221, 0.7932], ["O", 0.6604, 0.1677, 0.4268], ["O", 0.0137, 0.8182, 0.6633], ["Ti", 0.0013, 0.9409, 0.7114], ["Ti", 0.5179, 0.8742, 0.8326], ["Ti", 0.3731, 0.2862, 0.7568], ["O", 0.9042, 0.1245, 0.7855], ["Hf", 0.2319, 0.8809, 0.6647], ["Ti", 0.8789, 0.3082, 0.4338], ["O", 0.7779, 0.7603, 0.2906], ["O", 0.6855, 0.7466, 0.8196], ["O", 0.3185, 0.6235, 0.3974], ["O", 0.056, 0.3156, 0.4212], ["Ti", 0.2372, 0.4361, 0.4026], ["O", 0.0549, 0.7498, 0.4519], ["O", 0.3506, 0.3871, 0.4408], ["O", 0.2516, 0.002, 0.2927], ["O", 0.3796, 0.3621, 0.6935], ["O", 0.4761, 0.7233, 0.5632], ["O", 0.3837, 0.3301, 0.5716], ["O", 0.0589, 0.7946, 0.5527], ["O", 0.1973, 0.2557, 0.7696], ["O", 0.6039, 0.0806, 0.6554], ["O", 0.1178, 0.0985, 0.3923], ["O", 0.4504, 0.9907, 0.8254], ["O", 0.9856, 0.0751, 0.6829], ["Ti", 0.9462, 0.6825, 0.6026], ["O", 0.9926, 0.4509, 0.4875], ["O", 0.589, 0.3242, 0.6362], ["Ti", 0.5956, 0.2154, 0.6873], ["O", 0.4122, 0.232, 0.3624], ["O", 0.8895, 0.9436, 0.4744], ["H", 0.4644, 0.6364, 0.2717], ["H", 0.3336, 0.5293, 0.3045], ["H", 0.6996, 0.9673, 0.1945], ["H", 0.2047, 0.0545, 0.2862], ["H", 0.9836, 0.7299, 0.9134], ["H", 0.7646, 0.0771, 0.8542], ["H", 0.4874, 0.7416, 0.9132], ["H", 0.3708, 0.1585, 0.8456]]}, "structure_after_r2scan": {"lattice_angstrom": [[11.0, 0.0, 0.0], [-5.5, 9.526, 0.0], [0.0, 0.0, 26.104]], "sites_fractional": [["Mo", 0.1141, 0.6205, 0.0508], ["S", 0.7802, 0.2871, 0.9906], ["S", 0.7797, 0.2866, 0.1104], ["Mo", 0.2798, 0.9535, 0.0507], ["S", 0.9468, 0.6197, 0.9915], ["S", 0.9466, 0.6204, 0.1104], ["Mo", 0.1133, 0.1204, 0.0508], ["S", 0.78, 0.7871, 0.9906], ["S", 0.7807, 0.7872, 0.1104], ["Mo", 0.2797, 0.453, 0.051], ["S", 0.9467, 0.1202, 0.9907], ["S", 0.9464, 0.1202, 0.1105], ["Mo", 0.4463, 0.7871, 0.0505], ["S", 0.1138, 0.4536, 0.991], ["S", 0.1131, 0.4533, 0.1107], ["Mo", 0.4465, 0.2871, 0.0507], ["S", 0.1137, 0.9545, 0.991], ["S", 0.1132, 0.9536, 0.1106], ["Mo", 0.6143, 0.6205, 0.0508], ["S", 0.2797, 0.2869, 0.9909], ["S", 0.28, 0.2867, 0.1107], ["Mo", 0.7801, 0.9536, 0.0506], ["S", 0.4467, 0.6193, 0.9916], ["S", 0.4471, 0.6208, 0.1105], ["Mo", 0.6133, 0.121, 0.0503], ["S", 0.2798, 0.787, 0.9907], ["S", 0.2802, 0.7872, 0.1106], ["Mo", 0.7795, 0.453, 0.0507], ["S", 0.446, 0.1204, 0.9906], ["S", 0.4467, 0.1204, 0.1104], ["Mo", 0.9467, 0.7875, 0.0506], ["S", 0.6133, 0.4536, 0.9909], ["S", 0.6134, 0.4535, 0.1106], ["Mo", 0.9466, 0.2869, 0.0506], ["S", 0.6136, 0.9541, 0.9908], ["S", 0.6126, 0.9545, 0.1096], ["Ti", 0.0679, 0.2932, 0.7637], ["O", 0.2668, 0.6291, 0.7111], ["O", 0.848, 0.6259, 0.7904], ["O", 0.2034, 0.9952, 0.7289], ["O", 0.4652, 0.1803, 0.7363], ["Ti", 0.3899, 0.0532, 0.3449], ["O", 0.8183, 0.8402, 0.7259], ["O", 0.467, 0.1742, 0.5404], ["O", 0.6267, 0.725, 0.3712], ["O", 0.9758, 0.78, 0.8867], ["Ti", 0.073, 0.6708, 0.5088], ["Ti", 0.342, 0.2038, 0.4273], ["O", 0.5421, 0.577, 0.6173], ["Ti", 0.6149, 0.1609, 0.5007], ["O", 0.3257, 0.1404, 0.8182], ["Ti", 0.3183, 0.6932, 0.5884], ["O", 0.6355, 0.5169, 0.5297], ["O", 0.906, 0.5458, 0.6601], ["Ti", 0.5587, 0.5045, 0.4643], ["Ti", 0.0155, 0.2297, 0.6318], ["O", 0.5102, 0.4386, 0.797], ["O", 0.2991, 0.0474, 0.621], ["Ti", 0.3337, 0.9931, 0.7804], ["O", 0.8006, 0.7146, 0.6007], ["O", 0.2198, 0.3804, 0.3412], ["Hf", 0.0282, 0.1934, 0.3553], ["O", 0.5995, 0.9095, 0.4147], ["O", 0.7002, 0.5528, 0.7124], ["O", 0.8842, 0.8093, 0.3957], ["O", 0.6349, 0.9259, 0.7635], ["O", 0.6665, 0.5387, 0.4115], ["Ti", 0.6472, 0.6123, 0.7771], ["O", 0.1526, 0.6956, 0.6299], ["O", 0.743, 0.8922, 0.5555], ["O", 0.4079, 0.8944, 0.3479], ["O", 0.9633, 0.0934, 0.2891], ["O", 0.1916, 0.2494, 0.6206], ["O", 0.8671, 0.247, 0.3607], ["Ti", 0.9135, 0.0658, 0.5374], ["Ti", 0.5782, 0.3474, 0.5693], ["O", 0.7614, 0.3308, 0.7306], ["O", 0.2669, 0.527, 0.6219], ["Ti", 0.2049, 0.6327, 0.7773], ["O", 0.8349, 0.1076, 0.6038], ["O", 0.724, 0.5014, 0.3256], ["Ti", 0.6407, 0.7003, 0.5526], ["Hf", 0.2486, 0.1357, 0.566], ["Ti", 0.8018, 0.9411, 0.789], ["O", 0.6326, 0.8416, 0.6591], ["O", 0.8288, 0.2005, 0.4967], ["Hf", 0.6517, 0.3515, 0.3802], ["Ti", 0.7493, 0.8627, 0.4249], ["Ti", 0.7565, 0.6708, 0.3487], ["O", 0.0372, 0.578, 0.7372], ["O", 0.2416, 0.6935, 0.5275], ["O", 0.1722, 0.7974, 0.8022], ["O", 0.8443, 0.4428, 0.414], ["O", 0.7246, 0.3127, 0.5448], ["Hf", 0.0675, 0.9417, 0.4402], ["O", 0.6243, 0.6993, 0.4786], ["Ti", 0.9236, 0.3604, 0.5463], ["Ti", 0.9975, 0.7829, 0.8189], ["O", 0.1303, 0.4574, 0.8022], ["Ti", 0.8459, 0.5174, 0.727], ["O", 0.4079, 0.6465, 0.2978], ["Ti", 0.0787, 0.5266, 0.6692], ["Ti", 0.7949, 0.9384, 0.2767], ["O", 0.7349, 0.9885, 0.8552], ["O", 0.0337, 0.2643, 0.5519], ["O", 0.5701, 0.0052, 0.5319], ["O", 0.0328, 0.0321, 0.5684], ["Ti", 0.4802, 0.7838, 0.3638], ["O", 0.5445, 0.6521, 0.7288], ["O", 0.6549, 0.9458, 0.3141], ["O", 0.9324, 0.554, 0.5593], ["Hf", 0.6966, 0.7006, 0.6679], ["O", 0.3793, 0.9117, 0.726], ["O", 0.741, 0.9231, 0.2105], ["Ti", 0.6937, 0.0803, 0.3678], ["Hf", 0.6229, 0.9609, 0.6016], ["O", 0.4091, 0.8487, 0.634], ["O", 0.9826, 0.389, 0.6173], ["O", 0.0607, 0.3479, 0.6967], ["O", 0.2966, 0.0191, 0.409], ["O", 0.9892, 0.9313, 0.7931], ["Hf", 0.4796, 0.7947, 0.7135], ["Ti", 0.3609, 0.4221, 0.6318], ["O", 0.595, 0.1654, 0.3362], ["O", 0.4652, 0.7866, 0.8928], ["O", 0.8451, 0.0292, 0.3892], ["O", 0.5282, 0.3004, 0.4542], ["O", 0.2174, 0.1031, 0.4875], ["O", 0.3956, 0.7316, 0.7929], ["O", 0.6714, 0.1801, 0.4279], ["O", 0.0283, 0.8319, 0.6653], ["Ti", 0.0174, 0.9556, 0.713], ["Ti", 0.5324, 0.881, 0.8333], ["Ti", 0.3842, 0.2937, 0.7571], ["O", 0.9132, 0.1359, 0.7847], ["Hf", 0.2471, 0.8952, 0.6663], ["Ti", 0.8922, 0.3221, 0.4351], ["O", 0.7976, 0.7791, 0.2907], ["O", 0.6912, 0.7568, 0.8203], ["O", 0.3364, 0.6412, 0.3989], ["O", 0.0712, 0.3326, 0.4227], ["Ti", 0.2521, 0.4532, 0.4039], ["O", 0.0703, 0.7653, 0.4536], ["O", 0.366, 0.4031, 0.4411], ["O", 0.2761, 0.0211, 0.291], ["O", 0.3933, 0.3728, 0.6945], ["O", 0.4919, 0.7352, 0.5648], ["O", 0.3981, 0.3429, 0.5718], ["O", 0.0797, 0.812, 0.5548], ["O", 0.2032, 0.2531, 0.7687], ["O", 0.6175, 0.0922, 0.6573], ["O", 0.134, 0.1169, 0.3933], ["O", 0.4634, 0.997, 0.8273], ["O", 0.0015, 0.0886, 0.6827], ["Ti", 0.9623, 0.6973, 0.6036], ["O", 0.007, 0.4652, 0.4889], ["O", 0.6029, 0.3379, 0.637], ["Ti", 0.6084, 0.2281, 0.6883], ["O", 0.4297, 0.2488, 0.3633], ["O", 0.9064, 0.9568, 0.475], ["H", 0.4663, 0.654, 0.2691], ["H", 0.3424, 0.5465, 0.3046], ["H", 0.7055, 0.9772, 0.1938], ["H", 0.2307, 0.0734, 0.2816], ["H", 0.9588, 0.7109, 0.9129], ["H", 0.7766, 0.0894, 0.8556], ["H", 0.4748, 0.7093, 0.9052], ["H", 0.3887, 0.1743, 0.8471]]}, "definitions": "The barrier for holes is the channel's valence edge less the insulator's, and that for electrons is the insulator's conduction edge less the channel's. By our own rule, the glass's valence edge passes over one filled level for every 20 anions, which in oxides usually puts it 0.2 to 0.7 eV under the highest, and with nitrogen can put it further. Its conduction edge passes over up to as many empty levels that are spread over fewer than ten atoms.", "run_times": ["r²SCAN and HSE06 on the channel in our DFT code, 2 runs (3 to 12 atoms): 8 to 30 s each on 16 vCPUs (AMD EPYC, Intel Xeon).", "melt, quench and vibrations of the glass with PET-MAD, 6 runs (105 atoms): 1,801 to 2,863 s each on 4 vCPUs (AMD EPYC).", "r²SCAN relaxation of the glass in our DFT code, 6 runs (105 atoms): 238 to 705 s each on 16 vCPUs (AMD EPYC, Intel Xeon).", "levels of the glass in our DFT code, once with HSE06 and twice with dielectric-dependent PBE0, 6 runs (105 atoms): 349 to 1,155 s each on 16 vCPUs (AMD EPYC, Intel Xeon).", "melt and quench of the film with PET-MAD, 16 runs (132 atoms): 1,575 to 3,360 s each on 4 vCPUs (AMD EPYC).", "relaxation of the sheet on the film with PET-MAD and D3, 16 runs (168 atoms): 433 to 799 s each on 4 vCPUs (AMD EPYC).", "r²SCAN+rVV10 relaxation of the stack in our DFT code, 16 runs (168 atoms): 80 to 182 s each on 16 vCPUs (AMD EPYC, Intel Xeon)."]}